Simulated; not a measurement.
{"what": "The least recoil energy that knocks F off a surface, as in sputtering and in the ion step of plasma atomic layer etching", "surface": "bare Mo(100), then modified (added F: 16 in the cell, or 20.2 per nm²)", "kick": "It's given to the F atom, along the outward normal.", "series": "Other records change the material, its ending, the modifier, its coverage, the kicked atoms or the angle.", "method": "Born–Oppenheimer molecular dynamics in plane-wave PAW DFT, with r²SCAN in VASP, a cutoff of 400 eV and no dipole correction. It has a shifted 2×2 mesh, Gaussian smearing of 0.2 eV, whose free energy it follows, and the PAW files F and Mo.", "search": "The kicked atoms are given one common velocity, and the rest start still, at 0 K. Velocity Verlet moves them on VASP's forces, with no thermostat and a time step that keeps each move under about 0.1 Å. As bonds stretch, the electrons are solved again from spin-polarised starts, and a lower state is taken. A trial near the threshold then goes back to about where that state became the lower. The energy that it still gains is added to the outward motion of the kicked atoms and their ligands. A trial ends once the leading atom has turned back, or has come clear, with whatever it carries, by 2.5 Å more than the covalent radii's sum and at least 4 Å, or by 0.8 Å less once it's over the whole slab and pulled by under 0.2 eV/Å. One that does neither in 1.6 ps or 700 steps, or that nears the slab's next image, counts as not leaving. One that is clear counts as leaving if it has energy to spare. That is its kinetic energy along the normal, less the binding that remains and the numerical drift of the total energy, of which a hot molecule, or one with atoms that weren't kicked, is charged only its rise's share. The binding comes from the slab and the fragment calculated apart, each neutral and as it stands. Kicks are tried until one that takes it off and one that doesn't lie within 6%. That assumes that a stronger kick never does less, which can fail where the atom runs into others or can take them with it. Where that seemed likely, a weaker kick was tried too.", "limits": "This is one site and one direction, and counts only the first flight. What leaves is taken to be neutral, and the electrons stay in their lowest state that was found. Their total spin is free to change, which a real flight may be too quick for, and would then cost more. There are no vibrations, which would spread the threshold, and no spin–orbit coupling, which would lower it for a heavy open-shell atom. It isn't the ion energy at which sputtering begins, since an ion passes on only part of its energy, and that has to be turned outwards.", "check_against_measurements": "Three thresholds in r²SCAN were checked against electron-beam damage. A threshold's largest part is the energy to free an atom, which was checked by 24 elements' cohesive energies, without zero-point or spin–orbit terms. In r²SCAN those are a mean of 0.36 eV (6%) off, and the differences between elements 0.51 eV (25%), of which 94% have the right sign. The three thresholds meet the marks that were set beforehand, but those differences miss theirs, of 20%, so a comparison between elemental solids is rough. Its bonds to other elements weren't checked.", "slab": "Mo₅₆F₁₆, over 79 Å². The slab was cut from the bulk crystal, with 7 atomic layers. The lowest 2 are held at the bulk's places. The modified layer is the lowest, in r²SCAN+rVV10 in our DFT code, of those that learned potentials proposed after 23,632 trial structures. A plasma leaves a layer that is less ordered, and often thicker. Its lattice is r²SCAN+rVV10's, from our DFT code. Its free atoms were relaxed in r²SCAN in VASP, to a largest force of 0.04 eV/Å.", "the_kicked_atoms": {"about": "In r²SCAN, before the kick. Bonds are judged by distance, up to 1.25 times the covalent radii's sum, but none is counted between a compound's cations, and only one for an H on a non-metal. Bader's charges scatter by about 0.1 e between like atoms.", "kicked_mass_Da": 19.0, "depth_of_the_F_under_the_highest_atom_Å": 0.0, "bonds_to_the_rest_Å": {"F–Mo": [1.86]}, "Bader_charges_e": {"the_kicked_F": -0.51, "mean_of_the_atoms_that_hold_it": {"Mo": 2.46}}, "the_slab's_moment_μB": 2.11}, "trials_in_r²SCAN": [{"kick_eV": 5.764, "outcome": "F comes clear, but would fall back", "after_fs": 68, "steps_calculated": 35, "highest_rise_Å": 2.87, "kinetic_energy_along_the_normal_eV": 0.71, "binding_that_remains_eV": 0.68, "spare_eV": -0.05, "drift_of_the_total_energy_%_of_the_kick": 1.3}, {"kick_eV": 6.081, "outcome": "F leaves", "after_fs": 58, "steps_calculated": 33, "highest_rise_Å": 2.78, "kinetic_energy_along_the_normal_eV": 1.07, "binding_that_remains_eV": 0.74, "spare_eV": 0.31, "drift_of_the_total_energy_%_of_the_kick": 0.4}, {"kick_eV": 8.01, "outcome": "F leaves", "after_fs": 43, "steps_calculated": 33, "highest_rise_Å": 2.9, "kinetic_energy_along_the_normal_eV": 3.21, "binding_that_remains_eV": 0.73, "spare_eV": 2.44, "drift_of_the_total_energy_%_of_the_kick": 0.5}], "the_slowest_flight_that_left": {"about": "In r²SCAN, after the kick of 6.081 eV. The rise, the kinetic energy and the pull are along the normal, for the centre of mass of the kicked atoms with any ligands that hung on them, less any that have broken away. Their moment is that within the PAW spheres, which hold only part of it.", "columns": ["fs", "rise_Å", "kinetic_energy_eV", "the_cell's_potential_energy_eV", "pull_back_eV_per_Å", "moment_μB"], "rows": [[7.1, 0.54, 4.85, 1.18, 3.4, 0.01], [15.41, 1.06, 3.16, 2.66, 2.82, 0.18], [25.5, 1.57, 2.05, 3.59, 1.62, 0.34], [37.41, 2.06, 1.42, 4.11, 0.84, 0.43], [50.8, 2.54, 1.14, 4.28, 0.35, 0.51]], "hardest_pull_eV_per_Å": 3.46, "at_a_rise_of_Å": 0.62, "as_F_comes_clear": {"angle_from_the_normal_deg": 29, "kinetic_energy_of_its_sideways_motion_eV": 0.33, "kinetic_energy_of_the_slab_eV": 0.39, "largest_move_of_an_atom_of_the_slab_Å": 0.28}}, "tests_of_the_method": {"The frozen removal energy in r²SCAN on a shifted 4×4 mesh": {"eV": 6.11, "difference_eV": 0.61, "difference_%": 11.0}}, "structure": {"about": "In Å, with atoms counted from 0.", "cell": [[8.893, 0.0, 0.0], [0.0, 8.893, 0.0], [0.0, 0.0, 27.8]], "symbols": ["Mo", "Mo", "Mo", "Mo", "Mo", "Mo", "Mo", "Mo", "Mo", "Mo", "Mo", "Mo", "Mo", "Mo", "Mo", "Mo", "Mo", "Mo", "Mo", "Mo", "Mo", "Mo", "Mo", "Mo", "Mo", "Mo", "Mo", "Mo", "Mo", "Mo", "Mo", "Mo", "Mo", "Mo", "Mo", "Mo", "Mo", "Mo", "Mo", "Mo", "Mo", "Mo", "Mo", "Mo", "Mo", "Mo", "Mo", "Mo", "Mo", "Mo", "Mo", "Mo", "Mo", "Mo", "Mo", "Mo", "F", "F", "F", "F", "F", "F", "F", "F", "F", "F", "F", "F", "F", "F", "F", "F"], "positions": [[0.0, 2.223, 2.0], [2.223, 4.446, 2.0], [0.0, 6.67, 2.0], [2.223, 0.0, 2.0], [4.446, 2.223, 2.0], [6.67, 4.446, 2.0], [4.446, 6.67, 2.0], [6.67, 0.0, 2.0], [0.0, 0.0, 3.572], [2.223, 2.223, 3.572], [0.0, 4.446, 3.572], [2.223, 6.67, 3.572], [4.446, 0.0, 3.572], [6.67, 2.223, 3.572], [4.446, 4.446, 3.572], [6.67, 6.67, 3.572], [0.001, 6.666, 5.128], [2.218, 0.001, 5.119], [-0.001, 2.222, 5.128], [2.224, 4.446, 5.133], [4.442, 6.678, 5.125], [6.67, 0.001, 5.138], [4.449, 2.217, 5.126], [6.669, 4.445, 5.131], [-0.002, 4.45, 6.684], [2.221, 6.678, 6.671], [-0.006, -0.001, 6.7], [2.223, 2.225, 6.702], [4.442, 4.445, 6.672], [6.668, 6.675, 6.679], [4.442, 0.008, 6.698], [6.663, 2.225, 6.708], [-0.026, 2.233, 8.257], [2.234, 4.439, 8.271], [-0.014, 6.667, 8.274], [2.209, 0.026, 8.243], [4.445, 2.232, 8.285], [6.676, 4.425, 8.218], [4.472, 6.655, 8.234], [6.672, -0.005, 8.298], [-0.025, 0.013, 9.809], [2.225, 2.255, 9.811], [-0.017, 4.387, 9.787], [2.241, 6.684, 9.744], [4.448, 0.009, 9.821], [6.685, 2.193, 9.89], [4.477, 4.482, 9.731], [6.648, 6.658, 9.764], [0.402, 6.531, 11.551], [2.189, -0.04, 11.392], [0.072, 2.136, 11.267], [2.148, 4.611, 11.407], [4.373, 6.747, 11.284], [6.536, -0.078, 11.473], [4.424, 1.923, 11.591], [7.008, 2.378, 14.521], [7.594, 5.377, 11.294], [7.786, 7.495, 12.618], [1.017, 1.13, 12.755], [5.261, 2.359, 13.488], [6.165, 1.41, 15.868], [7.15, 0.792, 13.349], [0.821, 5.053, 12.997], [3.489, 0.646, 12.836], [3.064, 3.22, 12.641], [3.414, 5.725, 12.731], [5.309, -1.187, 12.805], [7.95, 3.079, 12.816], [1.568, -1.359, 12.846], [5.633, 3.59, 11.328], [8.638, 2.197, 15.416], [6.721, 4.157, 14.886]], "held_atoms": [0, 1, 2, 3, 4, 5, 6, 7, 8, 9, 10, 11, 12, 13, 14, 15], "kicked_atoms": [60], "direction_of_the_kick": [0, 0, 1], "moves_of_over_0.2_Å_by_the_end_of_the_trial_at_6.081_eV": {"F 60": [0.47, 0.66, 2.78], "F 61": [-0.13, -0.1, 0.14], "F 67": [-0.1, -0.13, 0.21], "F 71": [-0.22, -0.06, 0.17]}}, "run_times": ["r²SCAN relaxation in VASP (72 atoms): 5,210 s on 32 vCPUs (AMD EPYC).", "single point in VASP (r²SCAN), 7 runs (71 to 72 atoms): 528 to 6,784 s each on 32 vCPUs (AMD EPYC, Intel Xeon).", "single points of a free atom or molecule in VASP, in several spin states (r²SCAN) (1 atoms): 45 s on 16 vCPUs (AMD EPYC).", "a leg of a r²SCAN trajectory in VASP, 10 runs (72 atoms): 4,140 to 14,023 s each on 32 vCPUs (AMD EPYC, Intel Xeon).", "single points in VASP (r²SCAN, r²SCAN+rVV10, PBEsol, RPBE), 2 runs (71 to 72 atoms): 566 to 3,913 s each on 32 vCPUs (AMD EPYC, Intel Xeon).", "single points of a free atom or molecule in VASP, in several spin states (r²SCAN, r²SCAN+rVV10, PBEsol, RPBE) (1 atoms): 59 s on 16 vCPUs (AMD EPYC).", "r²SCAN single point in VASP, with Bader's charges by critic2 (72 atoms): 2,245 s on 32 vCPUs (Intel Xeon)."]}